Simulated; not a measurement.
{"formula": "AgZn8", "space_group": "I4/mmm", "property": "Bader charges", "method": {"name": "r²SCAN, with Bader's analysis of the density", "program": "our DFT code", "known_error": "In our tests on over 100 crystals, our DFT code's and VASP's mean charges of an element differed by 0.01 e in the median, and by about 0.3 e at most, in perchlorates, where our DFT code's match a calculation with all the electrons."}, "notes": ["Sites are numbered by element in the order of the structure's list, and are given only where an element's atoms differ by 0.05 e or more.", "A Bader charge is not an oxidation state: in a salt it's usually smaller, and in an alloy it also counts how the atoms share the space.", "Our own script averages the atoms' charges, and gives any maximum of the density on a bond between two like atoms of a non-metal or metalloid to those atoms.", "Electrons between the atoms, as in an electride, count as an atom's unless the density has a maximum there."], "values": {"mean_charges_e": {"Ag": -0.34, "Zn": 0.04}, "charges_of_unlike_sites_e": {"Zn1": 0.07, "Zn2": 0.02}, "mean_basin_volumes_Å3": {"Ag": 17.8, "Zn": 14.1}}, "structure": {"cell": {"a": 8.22, "c": 3.869}, "sites": [["Ag", "2a", 0, 0, 0], ["Zn", "8h", 0.3292, 0.3292, 0], ["Zn", "8i", 0.3372, 0, 0]], "relaxed_in": "r²SCAN", "starting_structure": "a calculated one from the Alexandria database"}, "ground_state": {"method": "r²SCAN", "program": "our DFT code", "energy_above_hull_meV_per_atom": 45, "magnetic_order": "none"}, "notes_on_the_results": {"notes": ["The remaining notes are on the crystal's structure and ground state.", "Another structure of this formula, one from Alexandria in space group C2/m, lies 5 meV per atom below the crystal."]}, "run_times": {"this_property": ["Our DFT code, r²SCAN single point with Bader charges (9 atoms, 648 k-points): 38 s on 4 vCPUs (Intel Xeon)."]}}